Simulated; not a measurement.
{"formula": "C18H10CrN2O6", "space_group": "P-1", "property": "relaxed structure and formation energy", "method": {"name": "r²SCAN+rVV10", "program": "dft", "known_error": "On molecular and organic crystals with hydrogen in our tests, none with a Hubbard U, it put 14 formation energies 0.1 eV per atom below their measured enthalpies, and made volumes 5% too small, on average. Its competing phases and elements may have used any of our builds. Put on one zero, their energies agreed within 0.13 meV per atom in nine of ten, but about one magnetic run in fifty ended in another state."}, "notes": ["The hull is built from a list of measured and predicted phases of these elements, in the same method. Most of those were relaxed by a learned potential and then loosely by DFT, which in a few left the potential's cell as it was.", "In our tests the cohesive energies of 22 transition metals missed by 0.4 eV per atom on average, and a compound carries its elements' errors in proportion.", "The formation energy leaves out zero-point energy, which matters with so much hydrogen.", "The cohesive energy is relative to free atoms, and not to free molecules.", "An organic compound can lie far above the hull and still keep, since its bonds change only over high barriers.", "The groups are judged by their atoms' distances, and leave out bonds to metals.", "A label such as N1 counts that element's sites, in the structure's order.", "Our list of phases has no other structure of this formula, so none was compared."], "caution": "Some of these results are doubtful; see the notes after them.", "values": {"formation_energy_eV_per_atom": -0.22, "energy_above_hull_meV_per_atom": 376, "cohesive_energy_eV_per_atom": 5.42, "band_gap_eV": 1.76, "gap_is_direct": false, "least_direct_gap_eV": 1.78, "density_g_per_cm3": 1.66, "volume_Å3_per_atom": 10.89, "magnetic_order": "none", "covalent_groups_of_non_metals_per_formula_unit": {"C13H10N2O": 1, "CO": 5}, "dimensions_of_bonding": 0, "is_polar": false, "nearest_neighbours_Å": {"H–C": 1.08, "C–O": 1.15, "C–C": 1.35, "N–C": 1.37, "Cr–C": 1.85}, "neighbours": {"N1 and N2": "2 C at 1.37 to 1.44 Å and 1 N at 1.38 Å", "H1, H2, H3, H4, H5, H6, H7, H8, H9 and H10": "1 C at 1.08 to 1.09 Å", "Cr": "6 C at 1.85 to 2.10 Å [CrC₆ octahedron, uneven bonds, angles 86 to 97°]", "C1": "3 H at 1.09 Å and 1 C at 1.47 Å", "C2, C9, C13, C14, C15, C16 and C17": "1 H at 1.08 Å and 2 C at 1.35 to 1.44 Å (C–C–C 110 to 120°)", "C3, C6, C10, C12 and C18": "1 O at 1.15 to 1.16 Å and 1 Cr at 1.85 to 1.89 Å (O–C–Cr 174 to 179°)", "C4 and C8": "2 C at 1.35 to 1.47 Å and 1 N at 1.37 to 1.40 Å", "C5": "1 O at 1.21 Å, 1 C at 1.44 Å and 1 N at 1.44 Å", "C7": "1 N at 1.38 Å, 1 C at 1.41 Å (N–C–C 103°) and 1 Cr at 2.10 Å", "C11": "3 C (2 at 1.40 and 1 at 1.45 Å)", "O1, O2, O3, O4, O5 and O6": "1 C at 1.15 to 1.21 Å"}, "lowest_mixture_of_other_formulas": [{"formula": "C", "share_of_atoms": 0.453}, {"formula": "(NH4)4(CO3)(HCO3)2·H2O", "space_group": "Fmm2", "share_of_atoms": 0.25, "formation_energy_eV_per_atom": -0.915, "structure_is_from": "the Materials Project"}, {"formula": "(NH4)2CO3·H2O", "space_group": "Pnma", "share_of_atoms": 0.115, "formation_energy_eV_per_atom": -0.855, "structure_is_from": "OQMD"}, {"formula": "CrO(OH)", "space_group": "Pmn2_1", "share_of_atoms": 0.108, "formation_energy_eV_per_atom": -1.982, "structure_is_from": "the Materials Project"}, {"formula": "NH4CH2O2N", "space_group": "Ibam", "share_of_atoms": 0.074, "formation_energy_eV_per_atom": -0.731, "structure_is_from": "the Materials Project"}], "energy_above_that_mixture_meV_per_atom": 376}, "structure": {"cell": {"a": 8.963, "b": 9.342, "c": 9.79, "alpha": 94.34, "beta": 92.75, "gamma": 98.84}, "sites": [["N", "2i", 0.1557, 0.2243, 0.2945], ["N", "2i", 0.1795, 0.1421, 0.403], ["H", "2i", 0.0699, 0.6579, 0.4831], ["H", "2i", 0.077, 0.6428, 0.842], ["H", "2i", 0.0728, 0.5164, 0.6981], ["H", "2i", 0.0861, 0.4877, 0.2], ["H", "2i", 0.3125, 0.7722, 0.2607], ["H", "2i", 0.3011, 0.0455, 0.6323], ["H", "2i", 0.326, 0.9775, 0.1512], ["H", "2i", 0.4051, 0.5881, 0.3941], ["H", "2i", 0.3903, 0.8591, 0.7653], ["H", "2i", 0.4413, 0.6289, 0.6482], ["Cr", "2i", 0.2422, 0.2466, 0.9819], ["C", "2i", -0.0047, 0.4172, 0.2429], ["C", "2i", 0.0105, 0.2901, 0.461], ["C", "2i", 0.0415, 0.2765, 0.9448], ["C", "2i", 0.0518, 0.3156, 0.333], ["C", "2i", 0.0822, 0.1746, 0.5106], ["C", "2i", 0.1757, 0.0538, 0.9082], ["C", "2i", 0.2112, 0.1698, 0.176], ["C", "2i", 0.249, 0.0291, 0.3544], ["C", "2i", 0.2687, 0.0461, 0.2168], ["C", "2i", 0.2845, 0.3195, 0.8147], ["C", "2i", 0.2996, 0.922, 0.4374], ["C", "2i", 0.3137, 0.4293, 0.0739], ["C", "2i", 0.3308, 0.7921, 0.371], ["C", "2i", 0.3231, 0.9454, 0.5802], ["C", "2i", 0.3818, 0.6878, 0.4466], ["C", "2i", 0.374, 0.8403, 0.6549], ["C", "2i", 0.403, 0.7113, 0.589], ["C", "2i", 0.439, 0.2021, 0.993], ["O", "2i", 0.0798, 0.7105, 0.0899], ["O", "2i", 0.0706, 0.1137, 0.6152], ["O", "2i", 0.136, 0.9355, 0.8661], ["O", "2i", 0.3113, 0.37, 0.7128], ["O", "2i", 0.3647, 0.5387, 0.1324], ["O", "2i", 0.4407, 0.8271, 1.0055]], "relaxed_in": "r²SCAN+rVV10", "before_relaxation": {"source": "a measured one from the Crystallography Open Database", "space_group": "P-1", "cell": {"a": 9.129, "b": 9.571, "c": 10.035, "alpha": 93.09, "beta": 92.83, "gamma": 97.42}, "sites": [["N", "2i", 0.1564, 0.2126, 0.2906], ["N", "2i", 0.1801, 0.1287, 0.3969], ["H", "2i", 0.043, 0.679, 0.493], ["H", "2i", 0.046, 0.626, 0.823], ["H", "2i", 0.059, 0.54, 0.707], ["H", "2i", 0.091, 0.476, 0.218], ["H", "2i", 0.298, 0.768, 0.274], ["H", "2i", 0.317, 0.013, 0.608], ["H", "2i", 0.319, 0.987, 0.162], ["H", "2i", 0.395, 0.598, 0.391], ["H", "2i", 0.398, 0.842, 0.724], ["H", "2i", 0.432, 0.622, 0.622], ["Cr", "2i", 0.2427, 0.242, 0.9861], ["C", "2i", 0.0067, 0.4121, 0.2458], ["C", "2i", 0.0229, 0.2817, 0.4558], ["C", "2i", 0.046, 0.2766, 0.95], ["C", "2i", 0.0587, 0.3071, 0.3324], ["C", "2i", 0.0912, 0.1647, 0.5043], ["C", "2i", 0.1813, 0.0561, 0.9115], ["C", "2i", 0.2121, 0.1639, 0.1761], ["C", "2i", 0.249, 0.0203, 0.3486], ["C", "2i", 0.2695, 0.0409, 0.2169], ["C", "2i", 0.2842, 0.3118, 0.821], ["C", "2i", 0.2978, 0.9099, 0.4291], ["C", "2i", 0.3093, 0.422, 0.0672], ["C", "2i", 0.3207, 0.7836, 0.365], ["C", "2i", 0.3263, 0.9283, 0.5667], ["C", "2i", 0.3689, 0.6768, 0.4369], ["C", "2i", 0.3748, 0.8212, 0.6368], ["C", "2i", 0.3948, 0.6965, 0.5725], ["C", "2i", 0.4389, 0.1999, 0.9996], ["O", "2i", 0.0715, 0.705, 0.0831], ["O", "2i", 0.083, 0.1065, 0.6068], ["O", "2i", 0.1453, 0.9442, 0.8671], ["O", "2i", 0.3095, 0.3594, 0.7206], ["O", "2i", 0.3567, 0.5296, 0.1157], ["O", "2i", 0.443, 0.8256, 0.9969]]}}, "measured": ["The calculation began from the structure of COD 4022180 (Journal of Organic Chemistry, 2006, doi:10.1021/jo061725+)."], "notes_on_the_results": {"notes": ["DFT reaches this structure both by itself and after a learned potential has taken the relaxation's first steps. No distortion of lower symmetry was looked for, except any that an order of spins or orbitals brings, so the crystal may be unstable against one.", "Its volume ends 7% smaller than in the measured structure from which it began. The calculation leaves out thermal and zero-point expansion.", "The strongest bonds, judged by their lengths, form separate CrC₁₈O₆N₂H₁₀ groups, and the shortest contact between those is H–O at 2.31 Å. Between atoms other than H it is C–O at 2.97 Å.", "The formation energy is relative to N₂ molecules, H₂ molecules, antiferromagnetic bcc Cr, graphite and O₂ molecules.", "No moments survive from a start with parallel spins.", "The band gap is indirect, from the zone-boundary point k = (0.5, −0.5, 0) to Γ. The least direct gap lies at a point near k = (−0.3, 0.14, 0.02). Here k is in the reciprocal axes of the conventional cell.", "In our tests on crystals of molecules, so narrow a gap in r²SCAN+rVV10 was typically 25 to 40% narrower than HSE06's."]}, "run_times": {"relaxation_and_ground_state": ["The learned potential PET-OMat, first guess at the structure, which DFT may not use (74 atoms): 60 s on 4 vCPUs (AMD EPYC).", "r²SCAN+rVV10 single point, 2 runs (74 atoms, 12 k-points, spin-polarised): 25 to 33 s each on 16 vCPUs (Intel Xeon).", "r²SCAN+rVV10 relaxation, 4 runs (74 atoms): from 31 s (18 k-points, 2 steps) to 2.2 min (12 k-points, 15 steps) on 16 vCPUs (Intel Xeon), summing to 4.2 min.", "r²SCAN+rVV10 single point with band energies, 3 runs (74 atoms, 18 k-points): from 25 s (bands at 30 k-points) to 45 s (bands at 69 k-points) on 16 vCPUs (Intel Xeon), summing to 1.9 min.", "Together these used 1.9 vCPU-hours."]}}